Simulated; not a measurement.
{"formula": "HfAu", "space_group": "P4/nmm", "property": "surface energy and work function", "of": {"face": "(1 0 0)", "termination": "HfAu, with HfAu at 1.75 Å beneath it as cut"}, "method": {"name": "r²SCAN on a slab", "program": "dft", "known_error": "In our r²SCAN tests, work functions were 0.2 eV too low on average and up to 0.7 (37 faces of 16 crystals), and five elements' mean surface energies within 21% of measurement; compounds' are untested."}, "notes": ["The surface stress is rough: in our test on one face of a metal, it went from 0.8 to 1.9 N/m with the mesh and the thickness.", "The slab is bare and stoichiometric. A learned potential (PET-OMat) chose its cut and starting positions, from which r²SCAN relaxed it. A reconstruction may have been missed, and no other thickness was tried.", "The values leave out spin–orbit coupling."], "structure": {"origin_choice": 2, "cell": {"a": 3.491, "c": 6.33}, "sites": [["Hf", "2c", 0.25, 0.25, 0.1485], ["Au", "2c", 0.25, 0.25, 0.6278]], "relaxed_in": "r²SCAN", "starting_structure": "a calculated one from the Materials Project", "slab": {"atoms": 20, "thickness_A": 17.5, "surface_cell": {"a": 3.49, "b": 6.33, "gamma": 90.0}}}, "values": {"surface_energy_J_per_m2": 2.07, "work_function_eV": 3.63, "tensile_surface_stress_averaged_over_directions_N_per_m": 1.6, "outer_atoms_move_out_from_slab_middle_A": {"Hf": -0.15, "Au": -0.01}}, "ground_state": {"method": "r²SCAN", "program": "dft", "energy_above_hull_meV_per_atom": 0, "magnetic_order": "none"}, "notes_on_the_results": {"notes": ["The cut breaks 18.1 Hf–Au (2.85 Å), 18.1 Hf–Hf (3.10 to 3.49 Å) and 9.1 Au–Au (2.95 Å) bonds per nm², for the two new faces together.", "Another cut of this face gives 2.09 J/m²."]}, "run_times": {"this_property": ["The learned potential PET-OMat, first guess at the structure, which DFT may not use (4 atoms): 8 s on 4 vCPUs (Intel Xeon).", "The learned potential PET-OMat, screening and relaxations of candidate slabs, 3 runs (at most 112 atoms): from 23 s (1 face) to 2.0 min (14 faces) on 16 vCPUs (AMD EPYC), summing to 2.8 min.", "r²SCAN relaxation in a fixed cell (8 atoms, 121 k-points, cell with vacuum, 5 steps): 21 s on 4 vCPUs (AMD EPYC 9R45).", "r²SCAN relaxation in a fixed cell (20 atoms, 55 k-points, cell with vacuum, 6 steps): 50 s on 16 vCPUs (AMD EPYC).", "r²SCAN single point, 3 runs: from 14 s (8 atoms, 256 k-points, cell with vacuum) to 40 s (4 atoms, 2,816 k-points) on 4 vCPUs (Intel Xeon), summing to 73 s.", "r²SCAN single point (20 atoms, 128 k-points, cell with vacuum): 1.7 min on 16 vCPUs (Intel Xeon).", "r²SCAN relaxation in a fixed cell, 3 runs (cell with vacuum): from 86 s (20 atoms, 66 k-points, 5 steps) to 5.3 min (40 atoms, 33 k-points, 6 steps) on 16 vCPUs (Intel Xeon), summing to 10 min.", "r²SCAN single point, 3 runs (cell with vacuum): from 29 s (20 atoms, 144 k-points) to 5.0 min (40 atoms, 64 k-points) on 16 vCPUs, summing to 10 min.", "r²SCAN single point, 3 runs: from 61 s (4 atoms, 2,736 k-points) to 2.7 min (8 atoms, 1,408 k-points) on 4 vCPUs (Intel Xeon), summing to 5.6 min.", "Together these used 7.3 vCPU-hours.", "These runs were for 5 cuts of its faces together."]}}